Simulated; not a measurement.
{"series": "Responses to fields and strains: ZrO2 with n Si on cation sites, in a cell of 32 formula units, as a (111) film at -2% strain", "what_changes": "the number n", "about": "These values are gathered from the members' own records, and the series may have further members that aren't given here. A pair of members is compared in the methods that have both. The methods disagree on it if two put it in opposite orders, each by more than any stated margin, and it's otherwise too close to tell if one is within that margin. Signs are counted likewise. A percentage is null where the mean size is within the margin. Agreement between methods doesn't show that they're right.", "quantities": [{"quantity": "the polar phase's static permittivity normal to the film", "methods_and_checks": ["DFT, for one domain at 0 K, from structures that the learned potential PET-MAD proposed. Each functional has its own relaxations. Against measurements, the static permittivity of stress-free cells in r²SCAN+rVV10 had errors of −31 to +145% (8 values) in HfO2 and its alloys and −11 to +27% (6 values) in ZrO2 and its alloys."], "members": [{"member": "n = 0 (Zr32O64)", "r²SCAN+rVV10": 25.0, "r²SCAN": 25.9, "PBEsol": 26.3, "LDA": 24.5}, {"member": "n = 2 (Zr30Si2O64)", "note": "In every method the polar cell lies 26 to 30% of the way from the pure phase to the tetragonal phase, so its piezoelectric constants can be far from an undistorted one's. The polar phase's ions don't respond linearly to fields of ±1 MV/cm in r²SCAN+rVV10, so its linear values may hold only for much smaller ones.", "r²SCAN+rVV10": 33.6, "r²SCAN": 33.6}], "agreement": {"margin": 0.3, "all methods": {"on_each_member's_sign": {"agree": 2, "disagree": 0}, "on_each_pair's_order": {"agree": 1, "disagree": 0}}, "r²SCAN against r²SCAN+rVV10": {"on_each_member's_sign": {"agree": 2, "disagree": 0}, "on_each_pair's_order": {"agree": 1, "disagree": 0}, "mean_difference": 0.45, "mean_absolute_difference_as_percent_of_the_mean_size": 1.5, "mean_absolute_difference_in_changes_between_members_as_percent_of_their_mean_size": 10.5}}}, {"quantity": "the polar phase's e33, in C/m²", "methods_and_checks": ["DFT, for one domain at 0 K, from structures that the learned potential PET-MAD proposed. Each functional has its own relaxations. Signs are for an axis along the polarisation, as counted from the fluorite structure. This quantity wasn't checked against measurements in HfO2 or ZrO2."], "members": [{"member": "n = 0 (Zr32O64)", "r²SCAN+rVV10": -2.21, "r²SCAN": -1.94, "PBEsol": -2.08, "LDA": -2.4}, {"member": "n = 2 (Zr30Si2O64)", "note": "In every method the polar cell lies 26 to 30% of the way from the pure phase to the tetragonal phase, so its piezoelectric constants can be far from an undistorted one's. The polar phase's ions don't respond linearly to fields of ±1 MV/cm in r²SCAN+rVV10, so its linear values may hold only for much smaller ones.", "r²SCAN+rVV10": -2.5, "r²SCAN": -1.96}], "agreement": {"margin": 0.015, "all methods": {"on_each_member's_sign": {"agree": 2, "disagree": 0}, "on_each_pair's_order": {"agree": 1, "disagree": 0}}, "r²SCAN against r²SCAN+rVV10": {"on_each_member's_sign": {"agree": 2, "disagree": 0}, "on_each_pair's_order": {"agree": 1, "disagree": 0}, "mean_difference": 0.405, "mean_absolute_difference_as_percent_of_the_mean_size": 17.2, "mean_absolute_difference_in_changes_between_members_as_percent_of_their_mean_size": 93.1}}}, {"quantity": "the polar phase's d33 with its plane clamped, in pm/V", "methods_and_checks": ["DFT, for one domain at 0 K, from structures that the learned potential PET-MAD proposed. Each functional has its own relaxations. Signs are for an axis along the polarisation, as counted from the fluorite structure. This quantity wasn't checked against measurements in HfO2 or ZrO2."], "members": [{"member": "n = 0 (Zr32O64)", "r²SCAN+rVV10": -3.53, "r²SCAN": -3.79, "PBEsol": -3.43, "LDA": -3.14}, {"member": "n = 2 (Zr30Si2O64)", "note": "In every method the polar cell lies 26 to 30% of the way from the pure phase to the tetragonal phase, so its piezoelectric constants can be far from an undistorted one's. The polar phase's ions don't respond linearly to fields of ±1 MV/cm in r²SCAN+rVV10, so its linear values may hold only for much smaller ones.", "r²SCAN+rVV10": -12.99, "r²SCAN": -14.07}], "agreement": {"margin": 0.05, "all methods": {"on_each_member's_sign": {"agree": 2, "disagree": 0}, "on_each_pair's_order": {"agree": 1, "disagree": 0}}, "r²SCAN against r²SCAN+rVV10": {"on_each_member's_sign": {"agree": 2, "disagree": 0}, "on_each_pair's_order": {"agree": 1, "disagree": 0}, "mean_difference": -0.67, "mean_absolute_difference_as_percent_of_the_mean_size": 8.1, "mean_absolute_difference_in_changes_between_members_as_percent_of_their_mean_size": 8.7}}}, {"quantity": "the tetragonal phase's static permittivity normal to the film, with its fourfold axis at about 55° to the film's normal", "methods_and_checks": ["DFT, for one domain at 0 K, from structures that the learned potential PET-MAD proposed. Each functional has its own relaxations. Against measurements, the static permittivity of stress-free cells in r²SCAN+rVV10 had errors of −31 to +145% (8 values) in HfO2 and its alloys and −11 to +27% (6 values) in ZrO2 and its alloys."], "members": [{"member": "n = 0 (Zr32O64)", "r²SCAN+rVV10": 66.5, "r²SCAN": 67.0, "PBEsol": 71.1, "LDA": 49.6}, {"member": "n = 2 (Zr30Si2O64)", "note": "In r²SCAN the tetragonal cell has distorted with the cell's own period, and only 73% of the Hf and Zr that could have eight bonds keep them. That can halve its permittivity.", "r²SCAN+rVV10": 112.3, "PBEsol": 362.2, "LDA": 50.5}], "agreement": {"margin": 0.5, "all methods": {"on_each_member's_sign": {"agree": 2, "disagree": 0}, "on_each_pair's_order": {"agree": 1, "disagree": 0}}, "PBEsol against r²SCAN+rVV10": {"on_each_member's_sign": {"agree": 2, "disagree": 0}, "on_each_pair's_order": {"agree": 1, "disagree": 0}, "mean_difference": 127.0, "mean_absolute_difference_as_percent_of_the_mean_size": 142.3, "mean_absolute_difference_in_changes_between_members_as_percent_of_their_mean_size": 535.6}, "LDA against r²SCAN+rVV10": {"on_each_member's_sign": {"agree": 2, "disagree": 0}, "on_each_pair's_order": {"agree": 1, "disagree": 0}, "mean_difference": -39.3, "mean_absolute_difference_as_percent_of_the_mean_size": 44.0, "mean_absolute_difference_in_changes_between_members_as_percent_of_their_mean_size": 98.0}}}]}